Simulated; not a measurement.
{"formula": "CdSnAsP", "space_group": "R3m", "property": "Seebeck coefficient against doping and temperature", "of": {"carriers": "holes"}, "method": {"name": "Boltzmann equation at a constant relaxation time, on HSE06's bands with spin–orbit coupling, as our own script fitted them to its levels and r²SCAN's", "program": "The DFT code and BoltzTraP2 26.3.1", "known_error": "In our tests on five undoped semimetals at 300 K, it had the wrong sign in two, and missed the measured coefficients by 8 to 79 μV/K, while it gave another, Fe₂VAl, a false gap of about 1 eV. In later tests with the DFT code on ScAs and WSi₂, whose bands overlap by over 1 eV, it had the right signs, and missed their small coefficients by up to 7 μV/K. In our tests on 16 doped crystals with gaps under 1 eV in r²SCAN, it missed 66 measured coefficients by 20 μV/K in the median, and nine in ten by under 70."}, "notes": ["BoltzTraP2 interpolated the bands from 329 k-points that symmetry leaves distinct, and misses further points near the edges by about 2 meV.", "The undoped values hang on the gap, and the coefficient above all on the assumption that electrons and holes have the same relaxation time.", "Each mass is that of one parabolic band with as many holes and the same conductivity or Seebeck coefficient. Those are of the holes alone, and count the undoped crystal's own among them.", "The values without an axis are for grains of all orientations side by side.", "While one sign of carrier conducts, the coefficient depends on how the relaxation time changes with energy, and not on its length. The second set of values has scattering in proportion to the density of states, which in doped crystals missed measurements by more, nearly always falling short, and sometimes had the wrong sign.", "Doping only moves the Fermi level in the static crystal's bands, which is crude at 10²¹ per cm³. Phonon drag and polarons are left out, and whether the crystal can be so doped or so heated isn't calculated."], "caution": "Some of these results are doubtful; see the notes after them.", "structure": {"cell": {"a": 4.238, "c": 20.658}, "sites": [["Cd", "3a", 0, 0, 0], ["Sn", "3a", 0, 0, 0.4784], ["As", "3a", 0, 0, 0.8662], ["P", "3a", 0, 0, 0.3597]], "relaxed_in": "r²SCAN+rVV10", "starting_structure": "a calculated one from the Alexandria database"}, "values": {"net_doping_per_cm3": [1e+18, 1e+19, 1e+20, 1e+21], "seebeck_coefficient_microvolt_per_K": {"300 K": [-14, 133, 111, 31], "600 K": [-26, 17, 155, 60], "900 K": [-28, -8, 133, 85]}, "seebeck_coefficient_with_scattering_by_density_of_states_microvolt_per_K": {"300 K": [-182, -95, 81, 17], "600 K": [-142, -144, -5, 31], "900 K": [-109, -114, -95, 39]}, "seebeck_coefficient_by_axis_microvolt_per_K": {"a": {"300 K": [-12, 134, 111, 34], "600 K": [-25, 19, 157, 63], "900 K": [-27, -6, 137, 88]}, "c": {"300 K": [-23, 125, 108, 12], "600 K": [-34, 5, 142, 32], "900 K": [-37, -20, 107, 57]}}, "conductivity_over_relaxation_time_1e18_per_ohm_m_s": {"300 K": [0.86, 1.0, 6.3, 47], "600 K": [3.2, 3.1, 6.3, 45], "900 K": [5.9, 5.8, 7.4, 43]}, "conductivity_over_relaxation_time_by_axis_1e18_per_ohm_m_s": {"a": {"300 K": [1.1, 1.3, 8.2, 63], "600 K": [4.1, 3.9, 8.2, 61], "900 K": [7.7, 7.5, 9.6, 59]}, "c": {"300 K": [0.38, 0.44, 2.7, 14], "600 K": [1.4, 1.3, 2.6, 13], "900 K": [2.5, 2.4, 2.9, 12]}}, "undoped_seebeck_coefficient_microvolt_per_K": {"300 K": -33, "600 K": -31, "900 K": -31}, "undoped_seebeck_coefficient_with_scattering_by_density_of_states_microvolt_per_K": {"300 K": -185, "600 K": -141, "900 K": -108}, "undoped_seebeck_coefficient_by_axis_microvolt_per_K": {"a": {"300 K": -31, "600 K": -29, "900 K": -29}, "c": {"300 K": -42, "600 K": -38, "900 K": -39}}, "undoped_conductivity_over_relaxation_time_1e18_per_ohm_m_s": {"300 K": 0.87, "600 K": 3.2, "900 K": 6.0}, "undoped_conductivity_over_relaxation_time_by_axis_1e18_per_ohm_m_s": {"a": {"300 K": 1.1, "600 K": 4.1, "900 K": 7.7}, "c": {"300 K": 0.39, "600 K": 1.4, "900 K": 2.5}}, "undoped_carriers_of_each_sign_per_cm3": {"300 K": 4.9e+18, "600 K": 1.6e+19, "900 K": 3e+19}, "fermi_level_below_the_valence_band_top_eV": {"300 K": [-0.04, -0.02, 0.07, 0.33], "600 K": [-0.07, -0.05, 0.05, 0.32], "900 K": [-0.11, -0.09, 0.01, 0.3]}, "conductivity_mass_in_electron_masses": {"300 K": [0.46, 0.46, 0.45, 0.6], "600 K": [0.47, 0.47, 0.48, 0.63], "900 K": [0.51, 0.51, 0.53, 0.65]}, "seebeck_mass_in_electron_masses": {"300 K": [0.99, 0.99, 0.89, 1.0], "600 K": [0.92, 0.92, 0.91, 1.0], "900 K": [0.94, 0.94, 0.95, 1.0]}, "highest_power_factor_over_relaxation_time_1e10_W_per_m_K2_s": {"300 K": 8.2, "600 K": 21, "900 K": 36}, "doping_at_that_power_factor_per_cm3": {"300 K": 7e+19, "600 K": 4e+20, "900 K": 5e+20}, "seebeck_coefficient_at_that_power_factor_microvolt_per_K": {"300 K": 138, "600 K": 97, "900 K": 117}, "with_a_coefficient_of_at_least_100_microvolt_per_K": {"highest_power_factor_over_relaxation_time_1e10_W_per_m_K2_s": {"600 K": 21}, "doping_at_that_power_factor_per_cm3": {"600 K": 4e+20}, "seebeck_coefficient_at_that_power_factor_microvolt_per_K": {"600 K": 100}}, "gap_of_these_bands_eV": 0.05}, "ground_state": {"method": "r²SCAN+rVV10", "program": "dft", "energy_above_hull_meV_per_atom": 48, "magnetic_order": "none"}, "notes_on_the_results": {"notes": ["The bands are r²SCAN's, corrected by a fit to HSE06's own levels at 78 k-points. Near the edges the fit misses a point that is left out of it by about 18 meV, on average.", "The bands have a gap of 0.05 eV, against an overlap of 0.05 eV in r²SCAN with spin–orbit coupling. A narrow gap or an overlap can change much with the method, and these results with it.", "Within 0.3 eV of their top, the valence bands have maxima at Γ (one valley) and at a point near k = (0, 0, 0.39) (2 valleys, in one spin–orbit branch, 0.11 eV lower). Here k is in the reciprocal axes of the conventional cell. Near the valence band's top the fit misses one of HSE06's own levels by 56 meV, so a valley there may be only the fit's, and the holes' masses and coefficients may be well off. Valleys with a barrier of under 15 meV between them count as one. Where the coupling parts the spins, a valley that is named for a point may lie beside it.", "If the real crystal has a gap, even HSE06 may leave it too narrow or closed, since the structure was relaxed without one, which can move the bonds that set it.", "The undoped crystal's own electrons and holes change the coefficient by 10 μV/K or more up to 10¹⁹ per cm³ at 300 K, up to 10²⁰ at 600 K and up to 10²⁰ at 900 K, and the second set's often at heavier doping and lower temperature too. Those values, of which some even have their sign reversed, hang on the gap, and on giving electrons and holes the same relaxation time.", "The highest power factor is sought among the dopings of 10¹⁷ to 10²¹ per cm³ that give the coefficient the carriers' own sign, and leave the Fermi level within 0.5 eV of the gap. At 600 K its coefficient is under 100 μV/K in size, so the carriers' own conduction of heat would leave a poor thermoelectric.", "The remaining notes are on the crystal's structure and ground state.", "Another structure of this formula, one from OQMD in space group Cc, lies 46 meV per atom below the crystal.", "The ground state's bands, in r²SCAN+rVV10, touch or overlap only slightly, and that functional can close a real gap."]}, "run_times": {"this_property": ["r²SCAN single point, 2 runs (4 atoms): 7 s (108 k-points) and 35 s (2,048 k-points) on 4 vCPUs (Intel Xeon).", "r²SCAN single point with band energies, 2 runs (4 atoms, 500 k-points): 12 s (bands at 21 k-points) and 22 s (bands at 213 k-points) on 4 vCPUs (Intel Xeon).", "r²SCAN single point with band energies (4 atoms, 500 k-points, bands at 664 k-points): 16 s on 16 vCPUs (Intel Xeon).", "r²SCAN+SOC single point with band energies, 5 runs (4 atoms, 500 k-points): from 10 s (bands at 13 k-points) to 22 s (bands at 106 k-points) on 16 vCPUs, summing to 79 s.", "r²SCAN+SOC single point with band energies (4 atoms, 500 k-points, bands at 10 k-points): 38 s on 4 vCPUs (Intel Xeon).", "Gaussian-process model of a hybrid's correction to the bands, 4 runs: 2 s each on 4 vCPUs (AMD EPYC), summing to 8 s.", "HSE06+SOC single point with band energies, 3 runs (4 atoms, 64 k-points, light settings): from 97 s (bands at 28 k-points) to 2.5 min (bands at 20 k-points) on 16 vCPUs (Intel Xeon), summing to 6.5 min.", "BoltzTraP2, band interpolation and Boltzmann transport (4 atoms, 8 bands, 329 irreducible k-points): 19 s on 4 vCPUs (AMD EPYC).", "BoltzTraP2, band interpolation and search for valleys (4 atoms, 8 bands, 329 irreducible k-points): 18 s on 4 vCPUs (AMD EPYC).", "Together these used 2.3 vCPU-hours."]}}